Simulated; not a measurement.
{"formula": "BaAlF6", "space_group": "Fm-3m", "property": "orbital make-up of the electronic states", "method": {"name": "r²SCAN, with Löwdin's projections of the states", "program": "our DFT code", "known_error": "In our tests on 61 crystals, our DFT code and VASP agreed within 0.05 eV on a centre and 1 point on a share nine times in ten, but another choice of orbitals often changes a share by 10 to 60% of itself, and typically moves a centre by 0.1 eV, or by 0.3 for an early metal's d and 0.7 for a metal's p."}, "notes": ["Our DFT code projects the states on free atoms' orbitals, made orthogonal by Löwdin's method, and our own script averages over energy, so counts and shares are approximate.", "A shell's centre is the mean energy of the middle 80% of its filled states, over all its element's atoms, and its marks are the means around their 10% and 90% points. Its count includes its share of the bonds, so a formally empty shell has one too.", "What a shell has below the lowest energy that is counted, as in the 2s bands of N, O and F, is left out, so its count can be short.", "Energies are from the valence-band top, and states are counted down to −12 eV, or −17 for Ba 5p. A shell may have gaps between its marks, so its centre is a mean and needn't be a level. Weight in a distant band can pull a mark far out, and the centre too.", "The shares of the highest filled and the lowest empty state are means over any states that are degenerate with them. Those within 0.3 eV can differ, since a flatter band nearby can outweigh that state.", "Most metals' empty p shells aren't projected on, so their neighbours' counts and shares take in part of that weight.", "The empty d shell of Ba is projected on for the shares, and not for the counts.", "The d shell of Ba is wide enough to take in part of the neighbours' states, so its weight in the filled states can be too high.", "These states are calculated without spin–orbit coupling, which would split Ba 5p.", "The remaining notes are on the crystal's structure and ground state.", "By the formula's charges, its anions' p bands have holes, which r²SCAN tends to spread too far. A real crystal would probably trap those, on single anions or between two, and so have a wider gap.", "r²SCAN can choose the wrong magnetic order, or give one to a crystal that really has none."], "caution": "The crystal's structure or ground state is in some doubt; see the notes after the results.", "values": {"filled_shells": {"Ba 5p": {"electrons_per_atom": 5.9, "centre_eV": -8.48, "lower_mark_eV": -8.5, "upper_mark_eV": -6.8}, "Al 3p": {"electrons_per_atom": 0.4, "centre_eV": -2.67, "lower_mark_eV": -3.0, "upper_mark_eV": -1.3}, "F 2p": {"electrons_per_atom": 5.8, "centre_eV": -1.45, "lower_mark_eV": -3.1, "upper_mark_eV": -0.4}}, "shares_within_0.3_eV_of_the_valence_band_top_percent": {"F 2p": 99, "Ba 5d": 1}, "shares_within_0.3_eV_of_the_conduction_band_bottom_percent": {"F 2p": 100}, "shares_of_the_highest_filled_state_percent": {"F 2p": 100}, "shares_of_the_lowest_empty_state_percent": {"F 2p": 99, "Ba 5d": 1}}, "structure": {"cell": {"a": 8.781}, "sites": [["Ba", "4a", 0, 0, 0], ["Al", "4b", 0.5, 0.5, 0.5], ["F", "24e", 0.2957, 0, 0]], "relaxed_in": "r²SCAN", "starting_structure": "a calculated one from the Alexandria database"}, "ground_state": {"method": "r²SCAN", "program": "our DFT code", "energy_above_hull_meV_per_atom": 193, "magnetic_order": "antiferromagnetic", "kind_of_order_is_decided_in_this_method": false}, "notes_on_the_results": {"notes": ["The remaining notes are on the crystal's structure and ground state.", "Another structure of this formula, one from Alexandria in space group R-3m, lies 111 meV per atom below the crystal.", "The magnetic order is undecided, since the lowest states are too close to rank with confidence."]}, "run_times": {"this_property": ["Our DFT code, r²SCAN single point with density of states, 2 runs (16 atoms, 7×7×7 k-mesh, 11×11×11 k-mesh for the density of states, spin-polarised): 19 to 67 s each on 16 vCPUs.", "Of these, the runs added for the analysis of the shells (methods run: r²SCAN) used 5.1 vCPU-minutes.", "Of these, the runs added for the analysis of the band edges (methods run: r²SCAN) used 18 vCPU-minutes.", "A calculation may also rest on runs that weren't added for it."]}}